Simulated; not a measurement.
{"formula": "ZnGaAlO4", "space_group": "Imma", "property": "point defect", "of": {"defect": "Si on Ga's site"}, "method": {"name": "r²SCAN supercell at one k-point, searched from several starting structures in PBEsol, corrected for its size, and set against HSE06's band edges", "program": "VASP 6.6.1, with our DFT code for the band edges and the permittivity, and pydefect 0.10.1 for the correction"}, "notes": ["Charges from +1 to −1 were calculated, in a supercell of 84 atoms whose images lie 10.0 Å apart. There, at one mean-value k-point, away from Γ, VASP relaxed eleven defect structures with PBEsol, and then, with r²SCAN, the best at each charge that the defect held. A relaxation stops, often at its first step in the second functional, once it is predicted to gain under 4 meV more in the first or 8 meV in the second, and that gain is counted. One that runs out of steps may have up to 50 meV left. The size correction (after Kumagai and Oba) uses a static permittivity of 9.4 to 9.7 by axis.", "The remaining notes are on the crystal's structure and ground state.", "The gap in r²SCAN is typically 20 to 30% too narrow, by our tests."], "caution": "Some of these results are doubtful; see the notes after them.", "values": {"host_band_gap_eV": 5.1, "stable_charges": [1, 0], "transition_levels": [{"charges": "+1/0", "above_valence_band_eV": 5.05, "below_conduction_band_eV": 0.05, "kind": "shallow donor"}], "formation_energy_with_fermi_level_at_valence_band_top_eV": {"+1": -2.99, "0": 2.06}, "formation_energy_with_fermi_level_in_mid_gap_eV": -0.44, "growth_for_these_energies": {"favours_the_defect": "most", "chemical_potentials_from_elements_at_0_K_eV": {"Si": -2.29, "Ga": -0.27}, "in_equilibrium_with": ["the phases into which the crystal would decompose, in its place", "elemental Zn", "solid ZnGa₂O₄ from the Materials Project", "solid SiO₂ from the Materials Project"]}}, "structure": {"cell": {"a": 5.76, "b": 5.835, "c": 8.22}, "sites": [["Zn", "4e", 0, 0.25, 0.6266], ["Ga", "4a", 0, 0, 0], ["Al", "4c", 0.25, 0.25, 0.25], ["O", "8h", 0, 0.0309, 0.2414], ["O", "8i", 0.2298, 0.25, 0.0176]], "relaxed_in": "r²SCAN", "starting_structure": "a calculated one from the Alexandria database"}, "ground_state": {"method": "r²SCAN", "program": "our DFT code", "energy_above_hull_meV_per_atom": 8, "magnetic_order": "none"}, "notes_on_the_results": {"notes": ["Aligned by the mean electrostatic potential, HSE06's valence-band top lies 0.88 eV below r²SCAN's, and its conduction-band bottom 0.29 eV above r²SCAN's, whose gap is 3.93 eV with the supercell's settings. Unless it is said below, a deep level stays put while those edges move, so its depth changes by that edge's shift.", "The level (+1/0) is shallow: no deeper state of its electron was found by a search that began in PBEsol, and a hydrogen-like model with a calculated band mass of 0.32 free-electron masses binds it by roughly 0.047 eV.", "At a charge of +1, it has 6 O at 1.82 Å, where Ga had 6 O at 1.98 Å.", "These energies put the crystal 8 meV per atom above its competing phases of other formulas, which is within the functional's error, so it is taken as level with them, which narrows the chemical potentials' range or fixes them.", "At a charge of −1 the extra electrons spread widely from each of the search's usual starting structures that settled in PBEsol, whose conduction band lies too low. So four distorted starting structures were relaxed again at a k-point where that band lies 0.92 eV higher. The lowest structure that kept those electrons localised was relaxed in r²SCAN at the usual k-point, and kept them there too.", "With the Fermi level at the valence-band top, the formation energy is 8.96 eV at a charge of −1. By these runs that charge is never stable, and in a larger cell the defect may not keep it.", "O₂ is taken as no richer than at 1000 K and 1 bar, and all else is at 0 K. With the Fermi level less than 2.99 eV above the valence-band top its energy is below zero, so it would form until it had pushed the Fermi level back.", "Only the nearest neighbours are listed, so longer bonds may be left out. HSE06 often makes so wide a gap too narrow, by a few tenths of an eV or, in the widest, by over 2 eV, so levels may lie further from one edge or both than is given, and one just inside the true gap may be missed. The edges' error also passes into the formation energies of charged states, and of those with a shallow or localised carrier."], "on_the_method": {"known_error": "Twenty donors' levels were 0.15 eV from measured ones on average, but the seven deeper than 0.1 eV were 0.4 off and the worst 1.4; formation energies were 0.5 eV off for Schottky and Frenkel pairs, nearly all in halides, and a like calculation of neutral oxygen vacancies was 0.8 eV off."}}, "run_times": {"this_property": ["Our DFT code, r²SCAN single point (14 atoms, 4×4×4 k-mesh): 5 s on 4 vCPUs (Intel Xeon 6975P-C).", "Our DFT code, HSE06 single point with band energies (14 atoms, 48 k-points, bands at 2 k-points): 25 s on 16 vCPUs (Intel Xeon).", "Our DFT code, r²SCAN single point with band energies (14 atoms, 5×5×5 k-mesh, bands at 4 k-points): 9 s on 4 vCPUs (Intel Xeon 6975P-C).", "Our DFT code, r²SCAN DFPT Γ-point phonons, permittivity and Born charges with their ground state (14 atoms, 4×4×4 k-mesh, further k-points of its own for the field's response): 63 s on 4 vCPUs (Intel Xeon 6975P-C).", "pydefect, finite-size charge corrections, 12 runs: 2 to 3 s each on 4 vCPUs (AMD EPYC), summing to 28 s.", "Its runs, timed or not, include those on the perfect crystal, and any on an element, but not those behind its hull of competing phases."]}}